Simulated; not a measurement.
{"series": "Ions by the loss of Et from GaEt₃₋ₙClₙ, in the gas", "what_changes": "the number of Et ligands that Cl replaces, n", "about": "These values are gathered from the members' own records, and the series may have further members that aren't given here. A pair of members is compared in the methods that have both. The methods disagree on it if two put it in opposite orders, each by more than any stated margin, and it's otherwise too close to tell if one is within that margin. Signs are counted likewise. A percentage is null where the mean size is within the margin. Agreement between methods doesn't show that they're right.", "quantities": [{"quantity": "the threshold at 0 K of dissociative attachment, with the electron on what is lost, in eV", "methods_and_checks": ["A threshold is the least energy that an electron has to bring for the parts at rest, with no barrier or resonance calculated, and a negative one means that the step gives out energy. Single points in PySCF, in a triple-zeta basis with diffuse functions (quadruple zeta for CCSD(T)), on ωB97X-D3(BJ) structures, with a shared spin–orbit shift and, unless the value is vertical, zero-point energy. A member may never have been made. Each ion has the lowest form that any start reached. Other isomers weren't searched for, and may lie lower. Thresholds of attachment aren't checked against measurements."], "members": [{"member": "e⁻ + GaEt3 → GaEt2 + C2H5⁻", "ωB97M-V": 3.24, "PBE0-D3(BJ)": 3.24, "r²SCAN-D4": 3.15, "B2GP-PLYP-D3(BJ)": 3.3, "CCSD(T)": 3.28}, {"member": "e⁻ + GaEt2Cl → GaEtCl + C2H5⁻", "ωB97M-V": 3.18, "PBE0-D3(BJ)": 3.2, "r²SCAN-D4": 3.1, "B2GP-PLYP-D3(BJ)": 3.25, "CCSD(T)": 3.24}, {"member": "e⁻ + GaEtCl2 → GaCl2 + C2H5⁻", "ωB97M-V": 3.27, "PBE0-D3(BJ)": 3.3, "r²SCAN-D4": 3.21, "B2GP-PLYP-D3(BJ)": 3.35, "CCSD(T)": 3.33}], "agreement": {"margin": 0.05, "all methods": {"on_each_member's_sign": {"agree": 3, "disagree": 0}, "on_each_pair's_order": {"agree": 1, "disagree": 0, "too_close_to_tell": 2}}, "PBE0-D3(BJ) against ωB97M-V": {"on_each_member's_sign": {"agree": 3, "disagree": 0}, "on_each_pair's_order": {"agree": 1, "disagree": 0, "too_close_to_tell": 2}, "mean_difference": 0.0167, "mean_absolute_difference_as_percent_of_the_mean_size": 0.5, "mean_absolute_difference_in_changes_between_members_as_percent_of_their_mean_size": 33.3}, "r²SCAN-D4 against ωB97M-V": {"on_each_member's_sign": {"agree": 3, "disagree": 0}, "on_each_pair's_order": {"agree": 1, "disagree": 0, "too_close_to_tell": 2}, "mean_difference": -0.0767, "mean_absolute_difference_as_percent_of_the_mean_size": 2.4, "mean_absolute_difference_in_changes_between_members_as_percent_of_their_mean_size": 33.3}, "B2GP-PLYP-D3(BJ) against ωB97M-V": {"on_each_member's_sign": {"agree": 3, "disagree": 0}, "on_each_pair's_order": {"agree": 1, "disagree": 0, "too_close_to_tell": 2}, "mean_difference": 0.07, "mean_absolute_difference_as_percent_of_the_mean_size": 2.2, "mean_absolute_difference_in_changes_between_members_as_percent_of_their_mean_size": 22.2}, "CCSD(T) against ωB97M-V": {"on_each_member's_sign": {"agree": 3, "disagree": 0}, "on_each_pair's_order": {"agree": 1, "disagree": 0, "too_close_to_tell": 2}, "mean_difference": 0.0533, "mean_absolute_difference_as_percent_of_the_mean_size": 1.7, "mean_absolute_difference_in_changes_between_members_as_percent_of_their_mean_size": 22.2}}}, {"quantity": "the threshold at 0 K of dissociative ionisation, in eV", "methods_and_checks": ["A threshold is the least energy that an electron has to bring for the parts at rest, with no barrier or resonance calculated, and a negative one means that the step gives out energy. Single points in PySCF, in a triple-zeta basis with diffuse functions (quadruple zeta for CCSD(T)), on ωB97X-D3(BJ) structures, with a shared spin–orbit shift and, unless the value is vertical, zero-point energy. A member may never have been made. Each ion has the lowest form that any start reached. Other isomers weren't searched for, and may lie lower. The check that follows covers only the members that are marked as within it. On 16 measured thresholds of dissociative ionisation (of halomethanes, three hydrides and three carbonyls), ωB97M-V is off by a mean of 0.25 eV (2.1%), which passes the limit of 3% that was set beforehand, as do its trends."], "members": [{"member": "e⁻ + GaEt3 → GaEt2⁺ + C2H5 + 2 e⁻", "ωB97M-V": 8.75, "PBE0-D3(BJ)": 8.61, "r²SCAN-D4": 8.56, "B2GP-PLYP-D3(BJ)": 8.68, "CCSD(T)": 8.88}, {"member": "e⁻ + GaEt2Cl → GaEtCl⁺ + C2H5 + 2 e⁻", "ωB97M-V": 9.79, "PBE0-D3(BJ)": 9.68, "r²SCAN-D4": 9.62, "B2GP-PLYP-D3(BJ)": 9.73, "CCSD(T)": 9.9}, {"member": "e⁻ + GaEtCl2 → GaCl2⁺ + C2H5 + 2 e⁻", "ωB97M-V": 11.15, "PBE0-D3(BJ)": 11.09, "r²SCAN-D4": 11.04, "B2GP-PLYP-D3(BJ)": 11.12, "CCSD(T)": 11.23}], "agreement": {"margin": 0.05, "all methods": {"on_each_member's_sign": {"agree": 3, "disagree": 0}, "on_each_pair's_order": {"agree": 3, "disagree": 0}}, "PBE0-D3(BJ) against ωB97M-V": {"on_each_member's_sign": {"agree": 3, "disagree": 0}, "on_each_pair's_order": {"agree": 3, "disagree": 0}, "mean_difference": -0.103, "mean_absolute_difference_as_percent_of_the_mean_size": 1.0, "mean_absolute_difference_in_changes_between_members_as_percent_of_their_mean_size": 3.3}, "r²SCAN-D4 against ωB97M-V": {"on_each_member's_sign": {"agree": 3, "disagree": 0}, "on_each_pair's_order": {"agree": 3, "disagree": 0}, "mean_difference": -0.157, "mean_absolute_difference_as_percent_of_the_mean_size": 1.6, "mean_absolute_difference_in_changes_between_members_as_percent_of_their_mean_size": 3.3}, "B2GP-PLYP-D3(BJ) against ωB97M-V": {"on_each_member's_sign": {"agree": 3, "disagree": 0}, "on_each_pair's_order": {"agree": 3, "disagree": 0}, "mean_difference": -0.0533, "mean_absolute_difference_as_percent_of_the_mean_size": 0.5, "mean_absolute_difference_in_changes_between_members_as_percent_of_their_mean_size": 1.7}, "CCSD(T) against ωB97M-V": {"on_each_member's_sign": {"agree": 3, "disagree": 0}, "on_each_pair's_order": {"agree": 3, "disagree": 0}, "mean_difference": 0.107, "mean_absolute_difference_as_percent_of_the_mean_size": 1.1, "mean_absolute_difference_in_changes_between_members_as_percent_of_their_mean_size": 2.1}}}, {"quantity": "the threshold at 0 K of dissociative attachment, with the electron on what remains, in eV", "methods_and_checks": ["A threshold is the least energy that an electron has to bring for the parts at rest, with no barrier or resonance calculated, and a negative one means that the step gives out energy. Single points in PySCF, in a triple-zeta basis with diffuse functions (quadruple zeta for CCSD(T)), on ωB97X-D3(BJ) structures, with a shared spin–orbit shift and, unless the value is vertical, zero-point energy. A member may never have been made. Each ion has the lowest form that any start reached. Other isomers weren't searched for, and may lie lower. Thresholds of attachment aren't checked against measurements."], "members": [{"member": "e⁻ + GaEt3 → GaEt2⁻ + C2H5", "ωB97M-V": 1.94, "PBE0-D3(BJ)": 1.91, "r²SCAN-D4": 1.75, "B2GP-PLYP-D3(BJ)": 1.96, "CCSD(T)": 1.94}, {"member": "e⁻ + GaEt2Cl → GaEtCl⁻ + C2H5", "ωB97M-V": 1.05, "PBE0-D3(BJ)": 1.06, "r²SCAN-D4": 0.94, "B2GP-PLYP-D3(BJ)": 1.1, "CCSD(T)": 1.11}, {"member": "e⁻ + GaEtCl2 → GaCl2⁻ + C2H5", "ωB97M-V": -0.09, "PBE0-D3(BJ)": -0.07, "r²SCAN-D4": -0.18, "B2GP-PLYP-D3(BJ)": -0.02, "CCSD(T)": 0.01}], "agreement": {"margin": 0.05, "all methods": {"on_each_member's_sign": {"agree": 2, "disagree": 0, "too_close_to_tell": 1}, "on_each_pair's_order": {"agree": 3, "disagree": 0}}, "PBE0-D3(BJ) against ωB97M-V": {"on_each_member's_sign": {"agree": 3, "disagree": 0}, "on_each_pair's_order": {"agree": 3, "disagree": 0}, "mean_difference": 0.0, "mean_absolute_difference_as_percent_of_the_mean_size": 1.9, "mean_absolute_difference_in_changes_between_members_as_percent_of_their_mean_size": 2.5}, "r²SCAN-D4 against ωB97M-V": {"on_each_member's_sign": {"agree": 3, "disagree": 0}, "on_each_pair's_order": {"agree": 3, "disagree": 0}, "mean_difference": -0.13, "mean_absolute_difference_as_percent_of_the_mean_size": 12.7, "mean_absolute_difference_in_changes_between_members_as_percent_of_their_mean_size": 4.9}, "B2GP-PLYP-D3(BJ) against ωB97M-V": {"on_each_member's_sign": {"agree": 2, "disagree": 0, "too_close_to_tell": 1}, "on_each_pair's_order": {"agree": 3, "disagree": 0}, "mean_difference": 0.0467, "mean_absolute_difference_as_percent_of_the_mean_size": 4.5, "mean_absolute_difference_in_changes_between_members_as_percent_of_their_mean_size": 2.5}, "CCSD(T) against ωB97M-V": {"on_each_member's_sign": {"agree": 2, "disagree": 0, "too_close_to_tell": 1}, "on_each_pair's_order": {"agree": 3, "disagree": 0}, "mean_difference": 0.0533, "mean_absolute_difference_as_percent_of_the_mean_size": 5.2, "mean_absolute_difference_in_changes_between_members_as_percent_of_their_mean_size": 4.9}}}]}